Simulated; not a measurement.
{"material": "amorphous SiO₂/largely crystalline HfO₂ with an oxide layer of 75% Y and 25% Tl", "family": "dipole layers between amorphous silica and largely crystalline hafnia", "design": {"dopant": "Tl", "codopant": "Y", "share": 75}, "added_cations_1e14_per_cm2": {"Tl": 1.81, "Y": 5.44}, "method": "Learned potentials made this structure. NEP89 quenched the two films, and PET-MAD relaxed them, and then, with every mass set to 25 u, melted the middle of the stack at 5000 K, held it at 3200 K for 4.5 ps, cooled it to 1400 K in 9 ps and then to 100 K, and relaxed it. r²SCAN at 500 eV (PAW, Γ point, dipole correction) then relaxed it for up to 12 steps, towards 0.12 eV/Å. Atoms tagged 0 stayed where the potentials put them, and those tagged 2 moved as one body. The undoped stacks' and crystalline oxides' values were calculated beforehand in the DFT code, with the same PAW files. A threshold shift is the vacuum step of a blank, which is the same stack with a layer of HfO₂, less this stack's.", "check_against_measurements": "This method missed its check: for six elements, differences between mean shifts were 0.32 V off, where 0.25 was allowed and predicting no change gives 0.44. That supports a large change's direction, and not its size. The other quantities are unchecked. No measured shift was compared for Tl. Measured with Y alone, in other stacks: −0.14 V for 0.1 nm of its oxide, and −0.22 V for 0.7 nm (Zheng et al., IEEE Transactions on Electron Devices, 2022).", "limits": "There is no silicon channel, gate metal or fixed charge, and the layer was put at the interface by hand. The potentials have no explicit long-range electrostatics. PET-MAD's energies favour large dipoles more than r²SCAN's do, so it probably exaggerates differences between layers. The slab's free faces can set its gap. The melt's height is fixed by an assumed volume for each oxide, which the added thickness mostly repeats.", "note": "This is one small glass. Its step scatters from glass to glass by 0.6 to 1.2 V, depending on the layer, so only the mean of many is a prediction. A state's shares are as the DFT code divides it among the atoms, and another division would give other shares.", "zero_of_the_shifts": "The blank only adds HfO₂ to HfO₂, which should shift nothing, yet its vacuum step lies 0.26 ± 0.05 V from that of the stack with no layer, for an unknown cause. So the zero of these shifts is unsure by about that much, and those from the blank were mostly more negative than the measured ones.", "threshold_shift_of_all_cells_V": {"mean": -0.614, "standard_error": 0.071, "cells": 126, "mean_from_the_stack_with_no_layer": -0.345}, "r2SCAN": {"vacuum_step_hafnia_less_silica_eV": -0.078, "slab_gap_eV": 3.406, "highest_filled_state_shares": {"O": 0.72, "Si": 0.0, "Hf": 0.02, "Y": 0.04, "Tl": 0.22}, "lowest_empty_state_shares": {"O": 0.64, "Si": 0.32, "Hf": 0.0, "Y": 0.02, "Tl": 0.02}, "threshold_shift_V": -0.806, "largest_force_left_eV_per_angstrom": 0.2, "dopants": {"Tl": {"effective_coordination_number": 2.02, "oxygen_bond_angstrom": 2.39, "share_of_its_oxygens_on_Si": 0.25, "share_of_its_oxygens_on_Hf": 0.75}, "Y": {"effective_coordination_number": 4.99, "oxygen_bond_angstrom": 2.238, "share_of_its_oxygens_on_Si": 0.29, "share_of_its_oxygens_on_Hf": 0.71}}, "Si_O_Si_bridges": 44, "oxygens_on_one_Si": 7, "O_O_bonds": 0}, "structure_from_the_learned_potentials": {"cell_angstrom": [10.5, 10.5, 29.0], "elements": "O Si O O O O Si O O O Si O O Si O O Si Si Si O O Si O O O Si Si O Si O O O Si O O Si Si O O Si O Si O Si O O O O Si Si O O Si O O Si O O Si O O O O O O O Si O O O Si O O O Hf O O O O O Hf O O Hf O O Hf O O O Hf O O O Hf O O O Hf O Hf O O O O O O O O O O O Hf O O Hf Hf Hf O O Hf O O Hf Hf Hf Hf Hf Hf Hf O O O Hf Hf Hf O O O O O O Hf O Y O O Y O Y Y O Y O Y Tl O O Tl O O O", "tags": "010010001011001101110100101100110100100110001000000100100001011101101111112212221112112212212112212111222112122222112122222121222111111121111212111111111111111111", "positions_angstrom": [[7.891, 5.193, 6.415], [9.188, 2.082, 10.822], [6.822, 0.282, 8.144], [1.609, 0.13, 8.095], [2.363, 1.016, 10.191], [0.536, 1.276, 5.973], [8.693, 3.921, 7.079], [8.406, 7.182, 8.116], [3.838, 1.468, 12.424], [0.491, 7.145, 8.008], [8.65, 4.82, 10.138], [7.923, 1.779, 9.876], [2.058, 3.404, 5.465], [9.74, 7.282, 9.054], [9.612, 6.099, 10.158], [6.929, 8.936, 10.141], [4.563, 2.6, 8.353], [1.347, 6.691, 13.677], [3.036, 5.108, 11.549], [7.111, 5.177, 10.497], [5.439, 8.671, 7.848], [10.003, 8.442, 11.825], [3.94, 5.146, 5.326], [1.858, 6.798, 5.735], [2.649, 5.915, 10.185], [4.308, 0.776, 6.024], [5.788, 5.995, 10.938], [0.948, 1.222, 14.242], [6.03, 9.64, 8.998], [7.02, 7.79, 5.942], [2.976, 9.376, 11.734], [2.221, 9.923, 17.382], [7.302, 1.797, 8.41], [10.07, 8.5, 10.136], [4.41, 7.724, 5.58], [0.564, 7.515, 6.412], [6.921, 8.608, 11.773], [9.622, 7.086, 5.784], [4.414, 2.258, 5.276], [3.254, 2.195, 11.152], [9.033, 1.338, 12.188], [1.221, 1.483, 8.897], [6.127, 2.892, 8.451], [3.434, 6.524, 6.062], [4.679, 5.005, 11.632], [3.928, 3.719, 7.399], [5.436, 10.142, 5.667], [4.317, 1.161, 7.616], [8.194, 6.815, 6.535], [3.628, 3.622, 5.81], [8.135, 2.38, 7.126], [2.57, 5.865, 12.891], [0.884, 2.815, 6.394], [3.536, 6.479, 7.672], [10.428, 1.689, 9.79], [1.424, 10.497, 6.473], [8.848, 4.271, 8.639], [2.868, 0.084, 5.737], [5.616, 8.594, 6.231], [9.249, 3.691, 11.124], [0.703, 9.109, 6.154], [6.141, 7.157, 11.999], [2.416, 3.564, 11.585], [4.754, 10.275, 9.832], [10.112, 3.799, 6.305], [4.096, 2.737, 9.88], [3.512, 6.916, 9.209], [1.507, 2.741, 7.91], [5.051, 6.724, 9.698], [8.44, 8.221, 12.179], [3.29, 9.752, 10.258], [2.966, 8.459, 9.317], [4.651, 1.642, 18.42], [1.304, 4.803, 18.685], [10.145, 0.589, 22.195], [8.398, 9.973, 21.908], [10.283, 0.857, 20.098], [6.646, 9.651, 23.72], [8.396, 7.25, 21.716], [8.393, 2.0, 21.708], [1.174, 3.061, 19.712], [1.605, 1.728, 18.363], [9.286, 2.665, 14.826], [4.895, 8.504, 23.297], [1.861, 7.093, 17.518], [9.426, 9.814, 15.567], [1.394, 8.505, 23.3], [1.394, 4.727, 21.91], [6.4, 8.494, 19.747], [4.894, 9.974, 21.905], [8.394, 3.251, 23.294], [3.087, 3.391, 20.166], [8.396, 4.725, 21.908], [6.266, 9.718, 12.671], [8.519, 8.173, 19.678], [3.146, 1.958, 23.664], [3.15, 7.21, 23.673], [9.926, 6.047, 20.111], [6.645, 5.838, 22.199], [3.212, 10.418, 20.032], [9.432, 0.717, 14.085], [0.278, 8.585, 19.463], [4.893, 4.726, 21.909], [6.642, 7.21, 23.668], [6.644, 1.959, 23.662], [3.121, 6.372, 20.118], [5.167, 2.303, 15.471], [4.891, 7.251, 21.713], [4.275, 8.241, 18.271], [4.893, 2.0, 21.708], [10.141, 1.957, 23.667], [1.394, 9.975, 21.907], [3.144, 0.589, 22.193], [1.392, 7.253, 21.718], [2.368, 3.352, 16.067], [8.39, 1.628, 19.503], [8.396, 8.503, 23.299], [1.419, 10.314, 19.168], [3.144, 9.651, 23.72], [1.391, 2.002, 21.71], [4.893, 3.251, 23.294], [10.146, 9.65, 23.724], [10.142, 7.208, 23.676], [1.226, 6.751, 19.441], [10.144, 5.841, 22.202], [4.959, 3.126, 19.668], [1.393, 3.253, 23.296], [6.647, 0.588, 22.192], [3.144, 5.841, 22.201], [7.926, 10.292, 16.79], [9.602, 3.353, 19.461], [7.036, 3.289, 19.531], [6.6, 0.703, 20.102], [8.283, 4.902, 19.027], [5.028, 6.831, 19.533], [5.211, 10.065, 19.045], [6.644, 4.399, 23.722], [6.764, 5.892, 20.117], [8.531, 9.931, 18.697], [0.63, 5.584, 14.591], [8.416, 6.973, 18.216], [10.144, 4.398, 23.724], [3.1, 8.3, 16.457], [3.143, 4.399, 23.724], [2.05, 9.977, 13.548], [0.403, 7.224, 12.45], [1.933, 7.952, 14.554], [0.796, 3.384, 14.617], [7.987, 4.584, 17.114], [2.964, 5.084, 17.24], [3.322, 1.445, 16.654], [10.499, 9.737, 12.657], [5.352, 0.641, 14.023], [4.028, 6.579, 15.956], [7.313, 2.886, 15.92], [8.84, 6.644, 15.774], [7.422, 0.789, 14.915], [5.985, 10.025, 17.214], [5.518, 5.593, 14.561], [3.683, 10.102, 15.135], [4.786, 4.919, 18.565], [8.144, 1.644, 17.475]]}, "structure_after_r2SCAN": {"cell_angstrom": [10.5, 10.5, 29.0], "elements": "O Si O O O O Si O O O Si O O Si O O Si Si Si O O Si O O O Si Si O Si O O O Si O O Si Si O O Si O Si O Si O O O O Si Si O O Si O O Si O O Si O O O O O O O Si O O O Si O O O Hf O O O O O Hf O O Hf O O Hf O O O Hf O O O Hf O O O Hf O Hf O O O O O O O O O O O Hf O O Hf Hf Hf O O Hf O O Hf Hf Hf Hf Hf Hf Hf O O O Hf Hf Hf O O O O O O Hf O Y O O Y O Y Y O Y O Y Tl O O Tl O O O", "tags": "010010001011001101110100101100110100100110001000000100100001011101101111112212221112112212212112212111222112122222112122222121222111111121111212111111111111111111", "positions_angstrom": [[7.891, 5.193, 6.415], [9.186, 2.105, 10.77], [6.822, 0.282, 8.144], [1.609, 0.13, 8.095], [2.342, 1.042, 10.167], [0.536, 1.276, 5.973], [8.693, 3.921, 7.079], [8.406, 7.182, 8.116], [3.819, 1.353, 12.346], [0.491, 7.145, 8.008], [8.62, 4.829, 10.13], [7.898, 1.816, 9.87], [2.058, 3.404, 5.465], [9.74, 7.282, 9.054], [9.559, 6.127, 10.172], [6.955, 8.935, 10.097], [4.563, 2.6, 8.353], [1.29, 6.866, 13.544], [3.018, 5.12, 11.522], [7.056, 5.121, 10.444], [5.439, 8.671, 7.848], [10.072, 8.64, 11.714], [3.94, 5.146, 5.326], [1.858, 6.798, 5.735], [2.633, 5.926, 10.158], [4.308, 0.776, 6.024], [5.805, 6.026, 10.945], [1.288, 1.482, 14.106], [6.03, 9.64, 8.998], [7.02, 7.79, 5.942], [2.985, 9.176, 11.565], [2.174, 10.137, 16.963], [7.302, 1.797, 8.41], [10.062, 8.569, 10.034], [4.41, 7.724, 5.58], [0.564, 7.515, 6.412], [6.968, 8.662, 11.736], [9.622, 7.086, 5.784], [4.414, 2.258, 5.276], [3.262, 2.171, 11.129], [9.041, 1.283, 12.073], [1.221, 1.483, 8.897], [6.127, 2.892, 8.451], [3.434, 6.524, 6.062], [4.651, 5.098, 11.66], [3.928, 3.719, 7.399], [5.436, 10.142, 5.667], [4.317, 1.161, 7.616], [8.194, 6.815, 6.535], [3.628, 3.622, 5.81], [8.135, 2.38, 7.126], [2.36, 5.76, 12.844], [0.884, 2.815, 6.394], [3.536, 6.479, 7.672], [10.401, 1.716, 9.724], [1.424, 10.497, 6.473], [8.848, 4.271, 8.639], [2.868, 0.084, 5.737], [5.616, 8.594, 6.231], [9.251, 3.707, 11.107], [0.703, 9.109, 6.154], [6.349, 7.139, 11.96], [2.443, 3.551, 11.584], [4.745, 10.285, 9.788], [10.112, 3.799, 6.305], [4.098, 2.753, 9.876], [3.507, 6.929, 9.195], [1.507, 2.741, 7.91], [5.031, 6.784, 9.74], [8.522, 8.531, 12.158], [3.297, 9.699, 10.148], [2.958, 8.472, 9.137], [4.636, 1.841, 17.808], [1.155, 5.085, 18.285], [10.145, 0.906, 21.698], [8.397, 10.29, 21.411], [10.313, 1.22, 19.617], [6.645, 9.968, 23.223], [8.396, 7.566, 21.219], [8.392, 2.316, 21.211], [1.118, 3.284, 19.214], [1.515, 1.978, 17.812], [9.567, 2.918, 14.401], [4.894, 8.82, 22.8], [1.848, 7.33, 17.152], [9.75, 10.042, 15.375], [1.393, 8.822, 22.804], [1.393, 5.043, 21.413], [6.41, 8.825, 19.252], [4.894, 10.291, 21.408], [8.394, 3.567, 22.797], [3.099, 3.668, 19.357], [8.395, 5.041, 21.411], [6.153, 9.706, 12.563], [8.503, 8.393, 19.225], [3.145, 2.275, 23.167], [3.149, 7.526, 23.176], [9.833, 6.4, 19.614], [6.644, 6.155, 21.702], [3.212, 10.756, 19.542], [9.776, 0.928, 13.919], [0.249, 8.875, 19.013], [4.892, 5.042, 21.412], [6.641, 7.527, 23.171], [6.643, 2.275, 23.165], [3.133, 6.611, 19.588], [5.386, 2.527, 15.038], [4.89, 7.567, 21.216], [4.311, 8.561, 17.837], [4.892, 2.316, 21.211], [10.14, 2.274, 23.17], [1.394, 10.292, 21.41], [3.144, 0.906, 21.696], [1.391, 7.569, 21.221], [2.505, 3.717, 15.659], [8.391, 1.934, 19.038], [8.396, 8.819, 22.802], [1.402, 10.58, 18.712], [3.143, 9.968, 23.224], [1.39, 2.319, 21.214], [4.893, 3.567, 22.797], [10.146, 9.966, 23.227], [10.141, 7.524, 23.179], [1.186, 7.034, 19.002], [10.144, 6.157, 21.705], [5.019, 3.244, 19.148], [1.392, 3.569, 22.799], [6.646, 0.904, 21.696], [3.143, 6.157, 21.704], [8.136, 10.481, 16.445], [9.579, 3.663, 18.976], [7.047, 3.618, 18.99], [6.51, 1.105, 19.583], [8.292, 5.208, 18.495], [5.068, 7.112, 19.06], [5.248, 10.354, 18.441], [6.643, 4.715, 23.225], [6.859, 6.279, 19.63], [8.53, 10.248, 18.392], [0.487, 5.89, 14.527], [8.39, 7.318, 17.656], [10.143, 4.714, 23.227], [3.111, 8.478, 16.107], [3.142, 4.715, 23.227], [2.294, 10.195, 13.294], [0.391, 7.354, 12.282], [2.018, 8.125, 14.25], [1.039, 3.76, 14.137], [8.052, 4.858, 16.579], [2.988, 5.275, 17.094], [3.102, 1.68, 16.165], [10.726, 9.922, 12.446], [5.609, 0.611, 14.125], [4.042, 6.734, 15.723], [7.549, 3.112, 15.396], [8.709, 6.945, 15.256], [7.743, 0.951, 14.591], [6.133, 10.247, 16.601], [5.548, 5.525, 14.598], [3.754, 10.214, 14.936], [4.951, 5.194, 18.158], [8.274, 1.887, 17.031]]}, "run_times": ["melt and quench of 2 cells with the learned potential PET-MAD, 64 runs (162 atoms): 1,993 to 5,493 s each on 4 vCPUs (AMD EPYC, Intel Xeon).", "r²SCAN relaxation, 126 runs (162 atoms): 98 to 1,571 s each on 16 vCPUs (AMD EPYC, Intel Xeon).", "HSE06 single point, 3 runs (162 atoms): 834 to 1,563 s each on 16 vCPUs (Intel Xeon)."]}